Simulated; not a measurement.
{"formula": "Ca3AuSb2", "space_group": "Pnma", "property": "relaxed structure and formation energy", "method": {"name": "r²SCAN+rVV10", "program": "dft", "known_error": "On compounds with a large volume per atom in our tests, it missed measured formation enthalpies by 0.06 eV per atom and volumes by 1.7% on average. Its competing phases and elements may have used any of our builds. Put on one zero, their energies agreed within 0.13 meV per atom in nine of ten, but about one magnetic run in fifty ended in another state."}, "notes": ["A learned potential took the relaxation's first steps, and DFT finished it. No distortion of lower symmetry was looked for, except any that an order of spins or orbitals brings, so the crystal may be unstable against one.", "The values with spin–orbit coupling rest on a further run, with no atom moved and the spins started along c. All the others leave it out.", "The hull is built from a list of measured and predicted phases of these elements, in the same method. Most of those were relaxed by a learned potential and then loosely by DFT, which in a few left the potential's cell as it was.", "In our tests the cohesive energies of 22 transition metals missed by 0.4 eV per atom on average, and a compound carries its elements' errors in proportion.", "The states at the Fermi level are averaged over about 0.1 eV.", "A label such as Ca1 counts that element's sites, in the structure's order.", "The formation energy is relative to fcc Ca, fcc Au and rhombohedral Sb.", "Our list of phases has no other structure of this formula, so none was compared."], "caution": "Some of these results are doubtful; see the notes after them.", "structure": {"cell": {"a": 12.209, "b": 4.559, "c": 12.196}, "sites": [["Ca", "4c", 0.0558, 0.25, 0.1236], ["Ca", "4c", 0.221, 0.25, 0.7963], ["Ca", "4c", 0.374, 0.25, 0.0528], ["Au", "4c", 0.1309, 0.25, 0.3635], ["Sb", "4c", 0.3136, 0.25, 0.4983], ["Sb", "4c", 0.4905, 0.25, 0.8126]], "relaxed_in": "r²SCAN+rVV10", "before_relaxation": {"source": "a calculated one from the Alexandria database", "space_group": "Pnma", "cell": {"a": 12.344, "b": 4.613, "c": 12.249}, "sites": [["Ca", "4c", 0.0528, 0.25, 0.1238], ["Ca", "4c", 0.2204, 0.25, 0.7983], ["Ca", "4c", 0.3745, 0.25, 0.0533], ["Au", "4c", 0.1323, 0.25, 0.3629], ["Sb", "4c", 0.3131, 0.25, 0.5024], ["Sb", "4c", 0.4916, 0.25, 0.812]]}}, "values": {"formation_energy_eV_per_atom": -1.03, "energy_above_hull_meV_per_atom": 70, "cohesive_energy_eV_per_atom": 3.7, "band_gap_eV": 0.0, "states_at_fermi_level_per_eV_per_atom": 0.29, "unenhanced_sommerfeld_coefficient_mJ_per_K2_per_mol_of_atoms": 0.68, "density_g_per_cm3": 5.49, "volume_Å3_per_atom": 28.29, "magnetic_order": "ferromagnetic", "kind_of_order_is_decided_in_this_method": false, "net_moment_μB_per_formula_unit": 0.89, "formation_energy_with_spin_orbit_eV_per_atom": -1.034, "band_gap_with_spin_orbit_eV": 0.0, "states_at_fermi_level_with_spin_orbit_per_eV_per_atom": 0.3, "dimensions_of_bonding": 3, "is_polar": false, "nearest_neighbours_Å": {"Au–Sb": 2.77, "Ca–Au": 3.02}, "neighbours": {"Ca1": "1 Au at 3.07 Å, 5 Sb (2 at 3.17, 2 at 3.29 and 1 at 3.31 Å) and 7 Ca at 3.98 to 4.19 Å", "Ca2": "2 Au at 3.02 Å, 5 Sb (4 at 3.11 to 3.38 and 1 at 3.81 Å) and 3 Ca (1 at 3.64 and 2 at 3.92 Å)", "Ca3": "3 Au (2 at 3.24 and 1 at 3.30 Å), 5 Sb (3 at 3.26 and 2 at 3.30 Å) and 6 Ca at 3.64 to 4.04 Å", "Au": "3 Sb (1 at 2.77 and 2 at 2.79 Å) and 6 Ca at 3.02 to 3.30 Å", "Sb1": "1 Au at 2.77 Å and 8 Ca (7 at 3.17 to 3.38 and 1 at 3.81 Å)", "Sb2": "2 Au at 2.79 Å (110° apart) and 7 Ca at 3.11 to 3.30 Å"}, "lowest_mixture_of_other_formulas": [{"formula": "Ca5AuSb3", "space_group": "Cmc2_1", "share_of_atoms": 0.75, "formation_energy_eV_per_atom": -1.164, "structure_is_from": "our own calculations"}, {"formula": "CaAuSb", "space_group": "P6_3mc", "share_of_atoms": 0.25, "formation_energy_eV_per_atom": -0.91, "structure_is_from": "OQMD"}], "energy_above_that_mixture_meV_per_atom": 70}, "notes_on_the_results": {"notes": ["The magnetic order is undecided, since a rougher run with opposed spins, which are slight within the atomic spheres, ended near or below parallel spins and wasn't followed up. DFT often gives a metal weak moments that the real one lacks, so this one's may not be real."]}, "run_times": {"relaxation_and_ground_state": ["The learned potential PET-MAD, first guess at the structure, which DFT may not use (24 atoms): 16 s on 4 vCPUs (AMD EPYC).", "r²SCAN+rVV10 single point (24 atoms, 12 k-points, spin-polarised): 59 s on 4 vCPUs (Intel Xeon).", "r²SCAN+rVV10 single point, 11 runs: from 13 s (24 atoms, 48 k-points, light settings) to 59 s (48 atoms, 24 k-points, spin-polarised, light settings) on 16 vCPUs (Intel Xeon), summing to 7.1 min.", "r²SCAN+rVV10 relaxation, 2 runs (24 atoms, 72 k-points): 43 s (5 steps) and 78 s (spin-polarised, 6 steps) on 16 vCPUs (Intel Xeon).", "r²SCAN+rVV10 single point with band energies, 3 runs (24 atoms, 126 k-points, spin-polarised): from 71 s (bands at 15 k-points) to 2.6 min (bands at 74 k-points) on 16 vCPUs (Intel Xeon), summing to 5.0 min.", "r²SCAN+rVV10 single point with density of states (24 atoms, 32 k-points, 256-point k-mesh for the density of states, spin-polarised): 80 s on 16 vCPUs (Intel Xeon).", "r²SCAN+rVV10+SOC single point with density of states (24 atoms, 32 k-points, 256-point k-mesh for the density of states): 3.9 min on 16 vCPUs (Intel Xeon).", "Together these used 5.2 vCPU-hours."]}}